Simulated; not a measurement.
{"formula": "Na2Cr2PuS6", "space_group": "C2/m", "property": "band gap", "method": {"name": "HSE06, without phonons or spin–orbit coupling", "program": "dft", "known_error": "We have no test on such magnets, and in our tests on four magnetic dioxides of actinides HSE06 missed the measured gap by 0.3 eV on average."}, "notes": ["The least direct gap is taken within one spin.", "HSE06's band edges were sought on its k-mesh, at points where the ground state's bands lie at or near their edges, and where its own levels pointed to a narrower gap. So a place that symmetry doesn't fix is usually taken from those bands, and is only rough.", "HSE06 can open a false gap in a magnetic chalcogenide, pnictide or intermetallic compound of V, Cr, Fe, Co or Ni that is really a metal, or make a real gap far too wide: in one of our tests three times the measured one.", "Spin–orbit coupling, which is left out, splits a partly filled f shell, and may change this gap markedly.", "Coordinates of k are in the reciprocal axes of the conventional cell.", "The remaining notes are on the crystal's structure and ground state.", "A partly filled 5f shell has several states in r²SCAN, and a calculation can end in one that is up to 0.1 eV per atom above the lowest, with another gap and another ranking of the magnetic orders.", "r²SCAN puts the filled 5f levels of plutonium too high and the empty ones too low, so the real gap may be much wider than r²SCAN's.", "r²SCAN can choose the wrong magnetic order, or give one to a crystal that really has none."], "caution": "The crystal's structure or ground state is in some doubt; see the notes after the results.", "structure": {"cell": {"a": 6.224, "b": 10.97, "c": 7.038, "beta": 106.71}, "sites": [["Na", "4g", 0, 0.1612, 0], ["Cr", "4h", 0, 0.3334, 0.5], ["Pu", "2c", 0, 0, 0.5], ["S", "4i", 0.2955, 0, 0.2908], ["S", "8j", 0.2454, 0.1822, 0.7065]], "relaxed_in": "r²SCAN", "starting_structure": "a calculated one from the Alexandria database"}, "values": {"band_gap_eV": 1.9, "gap_type": "between opposite spins", "valence_top_at": "Γ", "conduction_bottom_at": "near k = (0.65, 0, −0.09)", "least_direct_gap_eV": 2.19, "least_direct_gap_at": "near k = (0.65, 0, −0.09)", "band_gap_with_spin_orbit_eV": null}, "ground_state": {"method": "r²SCAN", "program": "dft", "energy_above_hull_meV_per_atom": 15, "band_gap_eV": 0.73, "band_gap_with_spin_orbit_eV": 0.81, "magnetic_order": "ferromagnetic", "kind_of_order_is_decided_in_this_method": false}, "notes_on_the_results": {"notes": ["The valence top is in the minority spin, and the conduction bottom in the other.", "HSE06 with spin–orbit coupling isn't set up here for magnets. The change that the coupling makes in r²SCAN would leave a gap of 1.98 eV, but what it does to this partly filled shell there needn't hold in HSE06.", "The remaining notes are on the crystal's structure and ground state.", "The ground state's moments on plutonium are the spins alone, without the orbital moments that spin–orbit coupling brings. The real moments on plutonium, and their order, may be quite different, or they may vanish.", "The magnetic order is undecided, since the states that were compared may fill their orbitals differently."]}, "run_times": {"this_property": ["HSE06 single point with band energies, 2 runs (11 atoms, 36 k-points, bands at 6 k-points, spin-polarised): 4.7 to 5.3 min each on 16 vCPUs (Intel Xeon).", "PBEsol+U single point, 6 runs (11 atoms, 18 k-points, spin-polarised): 17 to 26 s each on 4 vCPUs (Intel Xeon), summing to 2.2 min.", "PBEsol+U search for the lowest filling of the orbitals (11 atoms, 18 k-points, spin-polarised, light settings): 24 s on 4 vCPUs (Intel Xeon).", "Together these used 2.8 vCPU-hours."]}}